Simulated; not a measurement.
{"material": "amorphous Tb₀.₉B₀.₁O₁.₅ on 4H-SiC", "family": "amorphous insulators on GaN and silicon carbide", "design": {"channel": "4H-SiC", "host": "Tb", "guest": "B", "share": 0.1, "nitrogen": 0}, "what": "one periodic stack of amorphous Tb₀.₉B₀.₁O₁.₅ and 4H-SiC(0001), with two interfaces", "formula": "Tb34B4C120H24O69Si120", "method": "Quenched from the melt with the learned potential PET-MAD, and partly relaxed in r²SCAN (our DFT code) with the channel's inner planes held. The barriers use this stack's line-up, HSE06 edges for the channel, and dielectric-dependent PBE0 edges for the vibrating glass. The channel is two mirrored halves, whose backs are capped with hydrogen and face each other across a gap.", "check_against_measurements": {"summary": "Barriers for holes were compared with 18 photoemission values from three groups, mostly of simple oxides on GaN. A change of insulator within one group's values was 0.63 eV off, against 1.03 eV for predicting no change, but among the metal oxides alone it was hardly better than predicting no change. Barriers for electrons failed the same check (1.6 eV off, no better than no change), and oxynitrides, the interface's own dipole and the other properties are unchecked.", "properties": {"barrier for holes": {"bar": "missed, with an error in a change of 0.63 eV, where 0.5 was allowed and predicting no change gives 1.03", "least_change_taken_as_resolved": "0.65 eV"}}, "failed": {"barrier for electrons": "an error in a change of 1.63 eV, against a bar of 0.50 and 1.60 for predicting no change"}}, "known_limit": "Against 12 measured cases on GaN and SiC, ten of this method's conduction edges were within about 0.8 eV, as often high as low. MgO's was about 3 eV too low, and that of an oxide of Al and Ti 1.5 eV too high. So a change in the barrier for electrons between insulators was no better than predicting none. Where our DFT code holds a lanthanide's 4f shell in the core, it uses pslibrary's PAW files with an added f projector. That projector was set by agreement with VASP, so a repeat in VASP isn't wholly independent.", "caveats": ["The learned potential treated Tb as Y. DFT has Tb with its 4f shell in the core, so the edges leave out any 4f levels.", "By our own rule, a cell is partly crystallised if its cations' strongest Bragg peak is over half a perfect crystal's. Glassy ones have 0.15 to 0.4 of it, and some lie between.", "The hybrid's gaps of these glasses can miss those of real films by about 2 eV either way. Silica's is 9.9 eV against a measured 8.9 (Afanas'ev and Stesmans, 2000), and MgO's barriers on GaN are 2.3 eV for holes and 0.1 for electrons, against a measured 1.2 and 2.8 (Supardan and colleagues, 2019)."], "quench_ps": 13.8, "partly_crystallised": false, "strongest_bragg_peak_of_the_cations": 0.324, "barriers_ev": {"electrons": 0.051, "holes": 2.555}, "r2scan_gap_at_one_k_point_ev": 2.347, "largest_force_left_ev_angstrom": 0.016, "structure_from_learned_potential": {"lattice_angstrom": [[9.228, 5.328, 0.0], [-9.228, 5.328, 0.0], [0.0, 0.0, 45.242]], "sites_fractional": [["Si", 0.0016, 0.4997, 0.6048], ["Si", 0.1653, 0.8283, 0.605], ["Si", 0.9999, 0.9958, 0.6056], ["Si", 0.1603, 0.3286, 0.6061], ["Si", 0.3321, 0.6642, 0.6067], ["Si", 0.3309, 0.1664, 0.6057], ["Si", 0.4989, 0.4983, 0.6083], ["Si", 0.6648, 0.833, 0.6069], ["Si", 0.4953, 0.9964, 0.6073], ["Si", 0.669, 0.333, 0.6081], ["Si", 0.8353, 0.6676, 0.6061], ["Si", 0.8314, 0.1605, 0.6057], ["C", 0.1681, 0.6647, 0.5912], ["C", 0.3315, 0.9989, 0.5923], ["C", 0.1646, 0.1649, 0.5916], ["C", 0.3321, 0.4968, 0.5932], ["C", 0.4981, 0.8319, 0.5926], ["C", 0.5019, 0.3336, 0.5937], ["C", 0.6647, 0.665, 0.5933], ["C", 0.8326, 0.9959, 0.5919], ["C", 0.6645, 0.1645, 0.5934], ["C", 0.8324, 0.4984, 0.5925], ["C", 0.0007, 0.8313, 0.5913], ["C", 0.9961, 0.3298, 0.5915], ["Si", 0.1672, 0.6664, 0.5498], ["Si", 0.3331, 0.9998, 0.5504], ["Si", 0.1662, 0.1663, 0.5501], ["Si", 0.3334, 0.4995, 0.5508], ["Si", 0.4996, 0.8332, 0.5506], ["Si", 0.5008, 0.3339, 0.5509], ["Si", 0.6658, 0.6662, 0.5508], ["Si", 0.8331, 0.9991, 0.5502], ["Si", 0.6661, 0.1666, 0.5508], ["Si", 0.8326, 0.4993, 0.5504], ["Si", 0.0001, 0.833, 0.5499], ["Si", 0.9993, 0.3326, 0.55], ["C", 0.1667, 0.5, 0.5363], ["C", 0.3333, 0.8333, 0.5363], ["C", 0.1667, 1.0, 0.5363], ["C", 0.3333, 0.3333, 0.5363], ["C", 0.5, 0.6667, 0.5363], ["C", 0.5, 0.1667, 0.5363], ["C", 0.6667, 0.5, 0.5363], ["C", 0.8333, 0.8333, 0.5363], ["C", 0.6667, 1.0, 0.5363], ["C", 0.8333, 0.3333, 0.5363], ["C", 0.0, 0.6667, 0.5363], ["C", 0.0, 0.1667, 0.5363], ["Si", 0.1667, 0.5, 0.4944], ["Si", 0.3333, 0.8333, 0.4944], ["Si", 0.1667, 1.0, 0.4944], ["Si", 0.3333, 0.3333, 0.4944], ["Si", 0.5, 0.6667, 0.4944], ["Si", 0.5, 0.1667, 0.4944], ["Si", 0.6667, 0.5, 0.4944], ["Si", 0.8333, 0.8333, 0.4944], ["Si", 0.6667, 1.0, 0.4944], ["Si", 0.8333, 0.3333, 0.4944], ["Si", 0.0, 0.6667, 0.4944], ["Si", 0.0, 0.1667, 0.4944], ["C", 0.1667, 0.6667, 0.4805], ["C", 0.3333, 0.0, 0.4805], ["C", 0.1667, 0.1667, 0.4805], ["C", 0.3333, 0.5, 0.4805], ["C", 0.5, 0.8333, 0.4805], ["C", 0.5, 0.3333, 0.4805], ["C", 0.6667, 0.6667, 0.4805], ["C", 0.8333, 0.0, 0.4805], ["C", 0.6667, 0.1667, 0.4805], ["C", 0.8333, 0.5, 0.4805], ["C", 0.0, 0.8333, 0.4805], ["C", 0.0, 0.3333, 0.4805], ["Si", 0.1667, 0.6667, 0.4388], ["Si", 0.3333, 0.0, 0.4388], ["Si", 0.1667, 0.1667, 0.4388], ["Si", 0.3333, 0.5, 0.4388], ["Si", 0.5, 0.8333, 0.4388], ["Si", 0.5, 0.3333, 0.4388], ["Si", 0.6667, 0.6667, 0.4388], ["Si", 0.8333, 0.0, 0.4388], ["Si", 0.6667, 0.1667, 0.4388], ["Si", 0.8333, 0.5, 0.4388], ["Si", 0.0, 0.8333, 0.4388], ["Si", 0.0, 0.3333, 0.4388], ["C", 1.0, 0.5, 0.425], ["C", 0.1667, 0.8333, 0.425], ["C", 0.0, 0.0, 0.425], ["C", 0.1667, 0.3333, 0.425], ["C", 0.3333, 0.6667, 0.425], ["C", 0.3333, 0.1667, 0.425], ["C", 0.5, 0.5, 0.425], ["C", 0.6667, 0.8333, 0.425], ["C", 0.5, 1.0, 0.425], ["C", 0.6667, 0.3333, 0.425], ["C", 0.8333, 0.6667, 0.425], ["C", 0.8333, 0.1667, 0.425], ["Si", 1.0, 0.5, 0.3831], ["Si", 0.1667, 0.8333, 0.3831], ["Si", 0.0, 0.0, 0.3831], ["Si", 0.1667, 0.3333, 0.3831], ["Si", 0.3333, 0.6667, 0.3831], ["Si", 0.3333, 0.1667, 0.3831], ["Si", 0.5, 0.5, 0.3831], ["Si", 0.6667, 0.8333, 0.3831], ["Si", 0.5, 1.0, 0.3831], ["Si", 0.6667, 0.3333, 0.3831], ["Si", 0.8333, 0.6667, 0.3831], ["Si", 0.8333, 0.1667, 0.3831], ["C", 0.1667, 0.6667, 0.3692], ["C", 0.3333, 0.0, 0.3692], ["C", 0.1667, 0.1667, 0.3692], ["C", 0.3333, 0.5, 0.3692], ["C", 0.5, 0.8333, 0.3692], ["C", 0.5, 0.3333, 0.3692], ["C", 0.6667, 0.6667, 0.3692], ["C", 0.8333, 0.0, 0.3692], ["C", 0.6667, 0.1667, 0.3692], ["C", 0.8333, 0.5, 0.3692], ["C", 0.0, 0.8333, 0.3692], ["C", 0.0, 0.3333, 0.3692], ["H", 0.1667, 0.6667, 0.3455], ["H", 0.3333, 0.0, 0.3455], ["H", 0.1667, 0.1667, 0.3455], ["H", 0.3333, 0.5, 0.3455], ["H", 0.5, 0.8333, 0.3455], ["H", 0.5, 0.3333, 0.3455], ["H", 0.6667, 0.6667, 0.3455], ["H", 0.8333, 0.0, 0.3455], ["H", 0.6667, 0.1667, 0.3455], ["H", 0.8333, 0.5, 0.3455], ["H", 0.0, 0.8333, 0.3455], ["H", 0.0, 0.3333, 0.3455], ["Si", 0.0011, 0.5029, 0.9976], ["Si", 0.1712, 0.8365, 0.9992], ["Si", 0.0059, 0.0056, 0.0019], ["Si", 0.1685, 0.3382, 0.9997], ["Si", 0.336, 0.6679, 0.9988], ["Si", 0.3285, 0.1653, 0.0034], ["Si", 0.5002, 0.5008, 0.0007], ["Si", 0.6685, 0.8395, 0.999], ["Si", 0.5017, 0.0083, 0.0004], ["Si", 0.6645, 0.3353, 0.9983], ["Si", 0.8362, 0.6695, 0.0003], ["Si", 0.8342, 0.1723, 0.9991], ["C", 0.1681, 0.6676, 0.0127], ["C", 0.3332, 0.0015, 0.015], ["C", 0.1664, 0.1716, 0.0157], ["C", 0.3352, 0.503, 0.014], ["C", 0.5014, 0.8374, 0.0129], ["C", 0.4989, 0.3331, 0.0139], ["C", 0.6683, 0.6708, 0.0132], ["C", 0.8359, 0.004, 0.0129], ["C", 0.6691, 0.1723, 0.0138], ["C", 0.8335, 0.5009, 0.0127], ["C", 0.0031, 0.8363, 0.0137], ["C", 0.0009, 0.3375, 0.0131], ["Si", 0.1668, 0.6664, 0.0549], ["Si", 0.3332, 0.9996, 0.0561], ["Si", 0.1664, 0.1678, 0.0566], ["Si", 0.3334, 0.5007, 0.0556], ["Si", 0.5001, 0.8337, 0.0551], ["Si", 0.5003, 0.3333, 0.0558], ["Si", 0.6669, 0.6677, 0.0554], ["Si", 0.8335, 0.0007, 0.0554], ["Si", 0.6674, 0.1682, 0.0554], ["Si", 0.8335, 0.4996, 0.055], ["Si", 0.0006, 0.8336, 0.0557], ["Si", 0.0, 0.3345, 0.0551], ["C", 0.1667, 0.5, 0.0694], ["C", 0.3333, 0.8333, 0.0694], ["C", 0.1667, 1.0, 0.0694], ["C", 0.3333, 0.3333, 0.0694], ["C", 0.5, 0.6667, 0.0694], ["C", 0.5, 0.1667, 0.0694], ["C", 0.6667, 0.5, 0.0694], ["C", 0.8333, 0.8333, 0.0694], ["C", 0.6667, 1.0, 0.0694], ["C", 0.8333, 0.3333, 0.0694], ["C", 0.0, 0.6667, 0.0694], ["C", 0.0, 0.1667, 0.0694], ["Si", 0.1667, 0.5, 0.1113], ["Si", 0.3333, 0.8333, 0.1113], ["Si", 0.1667, 1.0, 0.1113], ["Si", 0.3333, 0.3333, 0.1113], ["Si", 0.5, 0.6667, 0.1113], ["Si", 0.5, 0.1667, 0.1113], ["Si", 0.6667, 0.5, 0.1113], ["Si", 0.8333, 0.8333, 0.1113], ["Si", 0.6667, 1.0, 0.1113], ["Si", 0.8333, 0.3333, 0.1113], ["Si", 0.0, 0.6667, 0.1113], ["Si", 0.0, 0.1667, 0.1113], ["C", 0.1667, 0.6667, 0.1252], ["C", 0.3333, 0.0, 0.1252], ["C", 0.1667, 0.1667, 0.1252], ["C", 0.3333, 0.5, 0.1252], ["C", 0.5, 0.8333, 0.1252], ["C", 0.5, 0.3333, 0.1252], ["C", 0.6667, 0.6667, 0.1252], ["C", 0.8333, 0.0, 0.1252], ["C", 0.6667, 0.1667, 0.1252], ["C", 0.8333, 0.5, 0.1252], ["C", 0.0, 0.8333, 0.1252], ["C", 0.0, 0.3333, 0.1252], ["Si", 0.1667, 0.6667, 0.167], ["Si", 0.3333, 0.0, 0.167], ["Si", 0.1667, 0.1667, 0.167], ["Si", 0.3333, 0.5, 0.167], ["Si", 0.5, 0.8333, 0.167], ["Si", 0.5, 0.3333, 0.167], ["Si", 0.6667, 0.6667, 0.167], ["Si", 0.8333, 0.0, 0.167], ["Si", 0.6667, 0.1667, 0.167], ["Si", 0.8333, 0.5, 0.167], ["Si", 0.0, 0.8333, 0.167], ["Si", 0.0, 0.3333, 0.167], ["C", 1.0, 0.5, 0.1808], ["C", 0.1667, 0.8333, 0.1808], ["C", 0.0, 0.0, 0.1808], ["C", 0.1667, 0.3333, 0.1808], ["C", 0.3333, 0.6667, 0.1808], ["C", 0.3333, 0.1667, 0.1808], ["C", 0.5, 0.5, 0.1808], ["C", 0.6667, 0.8333, 0.1808], ["C", 0.5, 1.0, 0.1808], ["C", 0.6667, 0.3333, 0.1808], ["C", 0.8333, 0.6667, 0.1808], ["C", 0.8333, 0.1667, 0.1808], ["Si", 1.0, 0.5, 0.2226], ["Si", 0.1667, 0.8333, 0.2226], ["Si", 0.0, 0.0, 0.2226], ["Si", 0.1667, 0.3333, 0.2226], ["Si", 0.3333, 0.6667, 0.2226], ["Si", 0.3333, 0.1667, 0.2226], ["Si", 0.5, 0.5, 0.2226], ["Si", 0.6667, 0.8333, 0.2226], ["Si", 0.5, 1.0, 0.2226], ["Si", 0.6667, 0.3333, 0.2226], ["Si", 0.8333, 0.6667, 0.2226], ["Si", 0.8333, 0.1667, 0.2226], ["C", 0.1667, 0.6667, 0.2366], ["C", 0.3333, 0.0, 0.2366], ["C", 0.1667, 0.1667, 0.2366], ["C", 0.3333, 0.5, 0.2366], ["C", 0.5, 0.8333, 0.2366], ["C", 0.5, 0.3333, 0.2366], ["C", 0.6667, 0.6667, 0.2366], ["C", 0.8333, 0.0, 0.2366], ["C", 0.6667, 0.1667, 0.2366], ["C", 0.8333, 0.5, 0.2366], ["C", 0.0, 0.8333, 0.2366], ["C", 0.0, 0.3333, 0.2366], ["H", 0.1667, 0.6667, 0.2602], ["H", 0.3333, 0.0, 0.2602], ["H", 0.1667, 0.1667, 0.2602], ["H", 0.3333, 0.5, 0.2602], ["H", 0.5, 0.8333, 0.2602], ["H", 0.5, 0.3333, 0.2602], ["H", 0.6667, 0.6667, 0.2602], ["H", 0.8333, 0.0, 0.2602], ["H", 0.6667, 0.1667, 0.2602], ["H", 0.8333, 0.5, 0.2602], ["H", 0.0, 0.8333, 0.2602], ["H", 0.0, 0.3333, 0.2602], ["O", 0.9286, 0.5161, 0.6949], ["O", 0.9796, 0.007, 0.8718], ["O", 0.1554, 0.4266, 0.6951], ["Tb", 0.1833, 0.9863, 0.6707], ["O", 0.9661, 0.3598, 0.756], ["O", 0.4092, 0.1827, 0.6976], ["O", 0.5584, 0.6149, 0.771], ["O", 0.1767, 0.8413, 0.9635], ["O", 0.9503, 0.7772, 0.7562], ["O", 0.0418, 0.8157, 0.8812], ["Tb", 0.0645, 0.8259, 0.7999], ["Tb", 0.2909, 0.3151, 0.6751], ["O", 0.2476, 0.2668, 0.7522], ["O", 0.4331, 0.4758, 0.7085], ["Tb", 0.955, 0.332, 0.6716], ["O", 0.1027, 0.6638, 0.8342], ["B", 0.7877, 0.198, 0.8239], ["Tb", 0.497, 0.6742, 0.6752], ["O", 0.324, 0.1707, 0.6418], ["O", 0.7081, 0.5065, 0.7316], ["O", 0.3653, 0.7151, 0.7092], ["O", 0.2497, 0.4543, 0.8041], ["Tb", 0.2565, 0.8181, 0.8657], ["O", 0.6722, 0.0211, 0.9129], ["Tb", 0.7407, 0.5396, 0.6768], ["Tb", 0.4524, 0.5237, 0.8637], ["O", 0.487, 0.3016, 0.7928], ["O", 0.2449, 0.471, 0.8848], ["O", 0.7697, 0.142, 0.6981], ["Tb", 0.4287, 0.86, 0.934], ["O", 0.0019, 0.5068, 0.9607], ["O", 0.7171, 0.9958, 0.8619], ["Tb", 0.7338, 0.7343, 0.7396], ["O", 0.5338, 0.5128, 0.9061], ["O", 0.2993, 0.1543, 0.9667], ["Tb", 0.0784, 0.0276, 0.7437], ["O", 0.5502, 0.2263, 0.9025], ["O", 0.4749, 0.8738, 0.883], ["Tb", 0.4835, 0.3126, 0.7388], ["O", 0.973, 0.2711, 0.9091], ["B", 0.6245, 0.9665, 0.8841], ["O", 0.8744, 0.53, 0.794], ["Tb", 0.2521, 0.4789, 0.736], ["O", 0.8317, 0.1738, 0.9631], ["Tb", 0.7647, 0.2872, 0.9251], ["Tb", 0.9316, 0.5541, 0.7429], ["Tb", 0.3209, 0.8526, 0.741], ["O", 0.6382, 0.4696, 0.8486], ["O", 0.8707, 0.5065, 0.9027], ["Tb", 0.8459, 0.9806, 0.6744], ["O", 0.213, 0.7152, 0.9115], ["O", 0.8766, 0.8386, 0.9118], ["B", 0.1709, 0.1126, 0.9506], ["O", 0.5067, 0.4968, 0.9648], ["O", 0.1443, 0.3202, 0.642], ["Tb", 0.8153, 0.9267, 0.8289], ["O", 0.0827, 0.0891, 0.6966], ["O", 0.0018, 0.9871, 0.6419], ["O", 0.3137, 0.2884, 0.851], ["O", 0.333, 0.6645, 0.6432], ["Tb", 0.0874, 0.2601, 0.8691], ["Tb", 0.4338, 0.6821, 0.7962], ["Tb", 0.674, 0.672, 0.9373], ["O", 0.5799, 0.1587, 0.7476], ["Tb", 0.4967, 0.0834, 0.794], ["O", 0.1818, 0.6425, 0.7639], ["O", 0.4769, 0.8828, 0.7773], ["O", 0.5745, 0.7067, 0.8317], ["O", 0.8427, 0.6721, 0.6418], ["Tb", 0.0158, 0.7033, 0.9304], ["O", 0.8478, 0.9752, 0.7412], ["B", 0.9694, 0.892, 0.8872], ["O", 0.0134, 0.5059, 0.6406], ["Tb", 0.6712, 0.5332, 0.8021], ["O", 0.4856, 0.9949, 0.6436], ["O", 0.8298, 0.1477, 0.6419], ["Tb", 0.5797, 0.1478, 0.6765], ["O", 0.4952, 0.4961, 0.6458], ["Tb", 0.4523, 0.3113, 0.9323], ["O", 0.4982, 0.0235, 0.9651], ["O", 0.6623, 0.8384, 0.6432], ["Tb", 0.8789, 0.5832, 0.8575], ["Tb", 0.1692, 0.6664, 0.6749], ["O", 0.6504, 0.3336, 0.9619], ["O", 0.6766, 0.2221, 0.8317], ["Tb", 0.1646, 0.4823, 0.9297], ["Tb", 0.0466, 0.4684, 0.8006], ["O", 0.171, 0.8361, 0.7053], ["O", 0.1734, 0.3404, 0.964], ["O", 0.0348, 0.0282, 0.9647], ["O", 0.3412, 0.6642, 0.9623], ["O", 0.7634, 0.1001, 0.8013], ["O", 0.9303, 0.2833, 0.8355], ["O", 0.6768, 0.3365, 0.646], ["O", 0.0442, 0.0313, 0.8015], ["O", 0.1648, 0.8177, 0.6413], ["Tb", 0.2563, 0.2428, 0.8013], ["Tb", 0.8892, 0.0587, 0.9299], ["O", 0.1831, 0.1491, 0.9223], ["O", 0.6739, 0.8473, 0.9621], ["O", 0.2588, 0.9887, 0.7708], ["O", 0.3513, 0.0105, 0.8367], ["Tb", 0.4991, 0.2314, 0.8565], ["Tb", 0.7825, 0.1411, 0.7481], ["O", 0.8612, 0.7452, 0.827], ["O", 0.8417, 0.6721, 0.964], ["O", 0.7231, 0.7464, 0.6927]]}, "structure_after_r2scan": {"lattice_angstrom": [[9.228, 5.328, 0.0], [-9.228, 5.328, 0.0], [0.0, 0.0, 45.242]], "sites_fractional": [["Si", 0.0021, 0.499, 0.6048], ["Si", 0.1655, 0.828, 0.6049], ["Si", 0.0012, 0.9959, 0.6054], ["Si", 0.1611, 0.3282, 0.6059], ["Si", 0.333, 0.6641, 0.6059], ["Si", 0.3314, 0.1655, 0.6053], ["Si", 0.499, 0.4976, 0.6072], ["Si", 0.6665, 0.8335, 0.606], ["Si", 0.4957, 0.9956, 0.6067], ["Si", 0.6687, 0.3329, 0.6073], ["Si", 0.8355, 0.6669, 0.6058], ["Si", 0.8322, 0.1615, 0.6056], ["C", 0.1681, 0.6644, 0.5912], ["C", 0.3317, 0.9981, 0.5921], ["C", 0.1654, 0.1648, 0.5915], ["C", 0.332, 0.4963, 0.5929], ["C", 0.4992, 0.8318, 0.5922], ["C", 0.5017, 0.3327, 0.5931], ["C", 0.6654, 0.6649, 0.5929], ["C", 0.834, 0.997, 0.5919], ["C", 0.6649, 0.1643, 0.5933], ["C", 0.8332, 0.4981, 0.5924], ["C", 0.0008, 0.8308, 0.5913], ["C", 0.9971, 0.3299, 0.5915], ["Si", 0.1671, 0.6663, 0.5498], ["Si", 0.333, 0.9996, 0.5503], ["Si", 0.1662, 0.1662, 0.5501], ["Si", 0.3332, 0.4993, 0.5506], ["Si", 0.4998, 0.8331, 0.5504], ["Si", 0.5007, 0.3336, 0.5506], ["Si", 0.6661, 0.6662, 0.5506], ["Si", 0.8335, 0.9994, 0.5502], ["Si", 0.6662, 0.1665, 0.5507], ["Si", 0.8329, 0.4992, 0.5504], ["Si", 0.0002, 0.8329, 0.5499], ["Si", 0.9994, 0.3325, 0.5501], ["C", 0.1667, 0.5, 0.5363], ["C", 0.3333, 0.8333, 0.5363], ["C", 0.1667, 1.0, 0.5363], ["C", 0.3333, 0.3333, 0.5363], ["C", 0.5, 0.6667, 0.5363], ["C", 0.5, 0.1667, 0.5363], ["C", 0.6667, 0.5, 0.5363], ["C", 0.8333, 0.8333, 0.5363], ["C", 0.6667, 1.0, 0.5363], ["C", 0.8333, 0.3333, 0.5363], ["C", 0.0, 0.6667, 0.5363], ["C", 0.0, 0.1667, 0.5363], ["Si", 0.1667, 0.5, 0.4944], ["Si", 0.3333, 0.8333, 0.4944], ["Si", 0.1667, 1.0, 0.4944], ["Si", 0.3333, 0.3333, 0.4944], ["Si", 0.5, 0.6667, 0.4944], ["Si", 0.5, 0.1667, 0.4944], ["Si", 0.6667, 0.5, 0.4944], ["Si", 0.8333, 0.8333, 0.4944], ["Si", 0.6667, 1.0, 0.4944], ["Si", 0.8333, 0.3333, 0.4944], ["Si", 0.0, 0.6667, 0.4944], ["Si", 0.0, 0.1667, 0.4944], ["C", 0.1667, 0.6667, 0.4805], ["C", 0.3333, 0.0, 0.4805], ["C", 0.1667, 0.1667, 0.4805], ["C", 0.3333, 0.5, 0.4805], ["C", 0.5, 0.8333, 0.4805], ["C", 0.5, 0.3333, 0.4805], ["C", 0.6667, 0.6667, 0.4805], ["C", 0.8333, 0.0, 0.4805], ["C", 0.6667, 0.1667, 0.4805], ["C", 0.8333, 0.5, 0.4805], ["C", 0.0, 0.8333, 0.4805], ["C", 0.0, 0.3333, 0.4805], ["Si", 0.1667, 0.6667, 0.4388], ["Si", 0.3333, 0.0, 0.4388], ["Si", 0.1667, 0.1667, 0.4388], ["Si", 0.3333, 0.5, 0.4388], ["Si", 0.5, 0.8333, 0.4388], ["Si", 0.5, 0.3333, 0.4388], ["Si", 0.6667, 0.6667, 0.4388], ["Si", 0.8333, 0.0, 0.4388], ["Si", 0.6667, 0.1667, 0.4388], ["Si", 0.8333, 0.5, 0.4388], ["Si", 0.0, 0.8333, 0.4388], ["Si", 0.0, 0.3333, 0.4388], ["C", 1.0, 0.5, 0.425], ["C", 0.1667, 0.8333, 0.425], ["C", 0.0, 0.0, 0.425], ["C", 0.1667, 0.3333, 0.425], ["C", 0.3333, 0.6667, 0.425], ["C", 0.3333, 0.1667, 0.425], ["C", 0.5, 0.5, 0.425], ["C", 0.6667, 0.8333, 0.425], ["C", 0.5, 1.0, 0.425], ["C", 0.6667, 0.3333, 0.425], ["C", 0.8333, 0.6667, 0.425], ["C", 0.8333, 0.1667, 0.425], ["Si", 1.0, 0.5, 0.3831], ["Si", 0.1667, 0.8333, 0.3831], ["Si", 0.0, 0.0, 0.3831], ["Si", 0.1667, 0.3333, 0.3831], ["Si", 0.3333, 0.6667, 0.3831], ["Si", 0.3333, 0.1667, 0.3831], ["Si", 0.5, 0.5, 0.3831], ["Si", 0.6667, 0.8333, 0.3831], ["Si", 0.5, 1.0, 0.3831], ["Si", 0.6667, 0.3333, 0.3831], ["Si", 0.8333, 0.6667, 0.3831], ["Si", 0.8333, 0.1667, 0.3831], ["C", 0.1667, 0.6667, 0.3692], ["C", 0.3333, 0.0, 0.3692], ["C", 0.1667, 0.1667, 0.3692], ["C", 0.3333, 0.5, 0.3692], ["C", 0.5, 0.8333, 0.3692], ["C", 0.5, 0.3333, 0.3692], ["C", 0.6667, 0.6667, 0.3692], ["C", 0.8333, 0.0, 0.3692], ["C", 0.6667, 0.1667, 0.3692], ["C", 0.8333, 0.5, 0.3692], ["C", 0.0, 0.8333, 0.3692], ["C", 0.0, 0.3333, 0.3692], ["H", 0.1667, 0.6667, 0.3455], ["H", 0.3333, 0.0, 0.3455], ["H", 0.1667, 0.1667, 0.3455], ["H", 0.3333, 0.5, 0.3455], ["H", 0.5, 0.8333, 0.3455], ["H", 0.5, 0.3333, 0.3455], ["H", 0.6667, 0.6667, 0.3455], ["H", 0.8333, 0.0, 0.3455], ["H", 0.6667, 0.1667, 0.3455], ["H", 0.8333, 0.5, 0.3455], ["H", 0.0, 0.8333, 0.3455], ["H", 0.0, 0.3333, 0.3455], ["Si", 0.0002, 0.5019, 0.9976], ["Si", 0.1702, 0.8356, 0.9995], ["Si", 0.0049, 0.0035, 0.0021], ["Si", 0.1676, 0.3363, 0.9996], ["Si", 0.3345, 0.666, 0.9992], ["Si", 0.3273, 0.1638, 0.0034], ["Si", 0.4993, 0.5, 0.0004], ["Si", 0.6659, 0.8379, 0.9987], ["Si", 0.5005, 0.0078, 0.9999], ["Si", 0.6643, 0.3347, 0.9985], ["Si", 0.8359, 0.6689, 0.0003], ["Si", 0.8337, 0.1708, 0.9989], ["C", 0.1671, 0.6665, 0.0128], ["C", 0.3329, 0.001, 0.0149], ["C", 0.1655, 0.1701, 0.0156], ["C", 0.3344, 0.5014, 0.0139], ["C", 0.4999, 0.8367, 0.0128], ["C", 0.498, 0.3323, 0.0137], ["C", 0.6675, 0.67, 0.0129], ["C", 0.8347, 0.0024, 0.0125], ["C", 0.6686, 0.1712, 0.0135], ["C", 0.8331, 0.5005, 0.0127], ["C", 0.002, 0.8351, 0.0139], ["C", 0.0002, 0.3363, 0.0129], ["Si", 0.1665, 0.6661, 0.055], ["Si", 0.3332, 0.9996, 0.0561], ["Si", 0.1662, 0.1676, 0.0566], ["Si", 0.3332, 0.5002, 0.0555], ["Si", 0.4998, 0.8337, 0.0551], ["Si", 0.4999, 0.333, 0.0557], ["Si", 0.6667, 0.6676, 0.0553], ["Si", 0.8332, 0.0003, 0.0553], ["Si", 0.6673, 0.1679, 0.0553], ["Si", 0.8335, 0.4994, 0.055], ["Si", 0.0004, 0.8334, 0.0557], ["Si", 0.9999, 0.3343, 0.055], ["C", 0.1667, 0.5, 0.0694], ["C", 0.3333, 0.8333, 0.0694], ["C", 0.1667, 1.0, 0.0694], ["C", 0.3333, 0.3333, 0.0694], ["C", 0.5, 0.6667, 0.0694], ["C", 0.5, 0.1667, 0.0694], ["C", 0.6667, 0.5, 0.0694], ["C", 0.8333, 0.8333, 0.0694], ["C", 0.6667, 1.0, 0.0694], ["C", 0.8333, 0.3333, 0.0694], ["C", 0.0, 0.6667, 0.0694], ["C", 0.0, 0.1667, 0.0694], ["Si", 0.1667, 0.5, 0.1113], ["Si", 0.3333, 0.8333, 0.1113], ["Si", 0.1667, 1.0, 0.1113], ["Si", 0.3333, 0.3333, 0.1113], ["Si", 0.5, 0.6667, 0.1113], ["Si", 0.5, 0.1667, 0.1113], ["Si", 0.6667, 0.5, 0.1113], ["Si", 0.8333, 0.8333, 0.1113], ["Si", 0.6667, 1.0, 0.1113], ["Si", 0.8333, 0.3333, 0.1113], ["Si", 0.0, 0.6667, 0.1113], ["Si", 0.0, 0.1667, 0.1113], ["C", 0.1667, 0.6667, 0.1252], ["C", 0.3333, 0.0, 0.1252], ["C", 0.1667, 0.1667, 0.1252], ["C", 0.3333, 0.5, 0.1252], ["C", 0.5, 0.8333, 0.1252], ["C", 0.5, 0.3333, 0.1252], ["C", 0.6667, 0.6667, 0.1252], ["C", 0.8333, 0.0, 0.1252], ["C", 0.6667, 0.1667, 0.1252], ["C", 0.8333, 0.5, 0.1252], ["C", 0.0, 0.8333, 0.1252], ["C", 0.0, 0.3333, 0.1252], ["Si", 0.1667, 0.6667, 0.167], ["Si", 0.3333, 0.0, 0.167], ["Si", 0.1667, 0.1667, 0.167], ["Si", 0.3333, 0.5, 0.167], ["Si", 0.5, 0.8333, 0.167], ["Si", 0.5, 0.3333, 0.167], ["Si", 0.6667, 0.6667, 0.167], ["Si", 0.8333, 0.0, 0.167], ["Si", 0.6667, 0.1667, 0.167], ["Si", 0.8333, 0.5, 0.167], ["Si", 0.0, 0.8333, 0.167], ["Si", 0.0, 0.3333, 0.167], ["C", 1.0, 0.5, 0.1808], ["C", 0.1667, 0.8333, 0.1808], ["C", 0.0, 0.0, 0.1808], ["C", 0.1667, 0.3333, 0.1808], ["C", 0.3333, 0.6667, 0.1808], ["C", 0.3333, 0.1667, 0.1808], ["C", 0.5, 0.5, 0.1808], ["C", 0.6667, 0.8333, 0.1808], ["C", 0.5, 1.0, 0.1808], ["C", 0.6667, 0.3333, 0.1808], ["C", 0.8333, 0.6667, 0.1808], ["C", 0.8333, 0.1667, 0.1808], ["Si", 1.0, 0.5, 0.2226], ["Si", 0.1667, 0.8333, 0.2226], ["Si", 0.0, 0.0, 0.2226], ["Si", 0.1667, 0.3333, 0.2226], ["Si", 0.3333, 0.6667, 0.2226], ["Si", 0.3333, 0.1667, 0.2226], ["Si", 0.5, 0.5, 0.2226], ["Si", 0.6667, 0.8333, 0.2226], ["Si", 0.5, 1.0, 0.2226], ["Si", 0.6667, 0.3333, 0.2226], ["Si", 0.8333, 0.6667, 0.2226], ["Si", 0.8333, 0.1667, 0.2226], ["C", 0.1667, 0.6667, 0.2366], ["C", 0.3333, 0.0, 0.2366], ["C", 0.1667, 0.1667, 0.2366], ["C", 0.3333, 0.5, 0.2366], ["C", 0.5, 0.8333, 0.2366], ["C", 0.5, 0.3333, 0.2366], ["C", 0.6667, 0.6667, 0.2366], ["C", 0.8333, 0.0, 0.2366], ["C", 0.6667, 0.1667, 0.2366], ["C", 0.8333, 0.5, 0.2366], ["C", 0.0, 0.8333, 0.2366], ["C", 0.0, 0.3333, 0.2366], ["H", 0.1667, 0.6667, 0.2602], ["H", 0.3333, 0.0, 0.2602], ["H", 0.1667, 0.1667, 0.2602], ["H", 0.3333, 0.5, 0.2602], ["H", 0.5, 0.8333, 0.2602], ["H", 0.5, 0.3333, 0.2602], ["H", 0.6667, 0.6667, 0.2602], ["H", 0.8333, 0.0, 0.2602], ["H", 0.6667, 0.1667, 0.2602], ["H", 0.8333, 0.5, 0.2602], ["H", 0.0, 0.8333, 0.2602], ["H", 0.0, 0.3333, 0.2602], ["O", 0.9304, 0.5134, 0.6944], ["O", 0.9849, 0.0067, 0.8706], ["O", 0.1776, 0.4409, 0.695], ["Tb", 0.1861, 0.9871, 0.6713], ["O", 0.9515, 0.361, 0.7569], ["O", 0.4104, 0.1795, 0.697], ["O", 0.5308, 0.6029, 0.7672], ["O", 0.1753, 0.8405, 0.9639], ["O", 0.9485, 0.7782, 0.7566], ["O", 0.049, 0.8172, 0.8807], ["Tb", 0.0696, 0.8208, 0.7996], ["Tb", 0.3002, 0.3175, 0.6744], ["O", 0.2587, 0.2735, 0.752], ["O", 0.4569, 0.4826, 0.7066], ["Tb", 0.9675, 0.3331, 0.6726], ["O", 0.1178, 0.667, 0.8338], ["B", 0.7954, 0.203, 0.8244], ["Tb", 0.5044, 0.6773, 0.6732], ["O", 0.3262, 0.1688, 0.6414], ["O", 0.7141, 0.5053, 0.7335], ["O", 0.3877, 0.7287, 0.7088], ["O", 0.2538, 0.452, 0.8075], ["Tb", 0.2645, 0.818, 0.8668], ["O", 0.6767, 0.0141, 0.9111], ["Tb", 0.7392, 0.5356, 0.6762], ["Tb", 0.46, 0.5295, 0.8635], ["O", 0.4979, 0.3051, 0.7923], ["O", 0.2522, 0.4748, 0.8852], ["O", 0.7763, 0.142, 0.6982], ["Tb", 0.4433, 0.855, 0.9348], ["O", 0.9999, 0.5045, 0.9604], ["O", 0.7154, 0.9914, 0.8596], ["Tb", 0.7274, 0.7295, 0.7389], ["O", 0.54, 0.5088, 0.9052], ["O", 0.2975, 0.1513, 0.9665], ["Tb", 0.0773, 0.029, 0.7451], ["O", 0.5542, 0.2219, 0.9035], ["O", 0.4813, 0.8465, 0.8824], ["Tb", 0.4881, 0.3082, 0.7392], ["O", 0.977, 0.272, 0.9083], ["B", 0.6278, 0.9541, 0.8829], ["O", 0.889, 0.5475, 0.7955], ["Tb", 0.2916, 0.5005, 0.7355], ["O", 0.8323, 0.1717, 0.9627], ["Tb", 0.7701, 0.2891, 0.926], ["Tb", 0.9418, 0.5611, 0.7421], ["Tb", 0.3415, 0.8693, 0.7406], ["O", 0.6472, 0.4758, 0.8477], ["O", 0.8766, 0.5061, 0.9021], ["Tb", 0.8499, 0.9822, 0.6741], ["O", 0.221, 0.7197, 0.9122], ["O", 0.88, 0.838, 0.9105], ["B", 0.1692, 0.109, 0.9508], ["O", 0.5064, 0.4968, 0.9643], ["O", 0.1467, 0.3192, 0.642], ["Tb", 0.8286, 0.933, 0.8276], ["O", 0.0823, 0.0902, 0.6971], ["O", 0.0057, 0.9886, 0.6417], ["O", 0.3264, 0.2934, 0.8516], ["O", 0.336, 0.6649, 0.6424], ["Tb", 0.0961, 0.2637, 0.8689], ["Tb", 0.4305, 0.6831, 0.7969], ["Tb", 0.6761, 0.6721, 0.9372], ["O", 0.5667, 0.1399, 0.746], ["Tb", 0.5097, 0.0873, 0.7961], ["O", 0.2015, 0.6445, 0.7641], ["O", 0.489, 0.8882, 0.778], ["O", 0.5929, 0.6997, 0.8272], ["O", 0.8419, 0.6702, 0.6415], ["Tb", 0.0188, 0.706, 0.9306], ["O", 0.844, 0.9713, 0.7426], ["B", 0.9747, 0.8918, 0.8863], ["O", 0.0152, 0.503, 0.6407], ["Tb", 0.6768, 0.5458, 0.802], ["O", 0.4858, 0.9923, 0.6431], ["O", 0.8307, 0.1519, 0.642], ["Tb", 0.5868, 0.1481, 0.6752], ["O", 0.4957, 0.495, 0.6446], ["Tb", 0.4557, 0.3095, 0.9333], ["O", 0.4988, 0.0235, 0.9644], ["O", 0.6673, 0.8407, 0.6424], ["Tb", 0.8877, 0.5828, 0.8565], ["Tb", 0.175, 0.6673, 0.6745], ["O", 0.6521, 0.3353, 0.9619], ["O", 0.6931, 0.2378, 0.833], ["Tb", 0.167, 0.4836, 0.9304], ["Tb", 0.0525, 0.468, 0.8], ["O", 0.1743, 0.8315, 0.706], ["O", 0.1714, 0.3346, 0.9637], ["O", 0.0332, 0.0237, 0.9647], ["O", 0.3394, 0.6592, 0.9627], ["O", 0.7608, 0.1063, 0.8011], ["O", 0.9398, 0.2788, 0.8347], ["O", 0.6746, 0.3369, 0.6452], ["O", 0.0503, 0.0369, 0.8001], ["O", 0.1656, 0.818, 0.6413], ["Tb", 0.2661, 0.2467, 0.8016], ["Tb", 0.8961, 0.0609, 0.9296], ["O", 0.1782, 0.143, 0.9221], ["O", 0.6653, 0.844, 0.9615], ["O", 0.2625, 0.9887, 0.7713], ["O", 0.3692, 0.0149, 0.8381], ["Tb", 0.5102, 0.2387, 0.8578], ["Tb", 0.7783, 0.1379, 0.7481], ["O", 0.8728, 0.752, 0.8277], ["O", 0.8428, 0.673, 0.9639], ["O", 0.7331, 0.7489, 0.6921]]}, "definitions": "The barrier for holes is the channel's valence edge less the insulator's, and that for electrons is the insulator's conduction edge less the channel's. By our own rule, the glass's valence edge passes over one filled level for every 20 anions, which in oxides usually puts it 0.2 to 0.7 eV under the highest, and with nitrogen can put it further. Its conduction edge passes over up to as many empty levels that are spread over fewer than ten atoms.", "run_times": ["r²SCAN and HSE06 on the channel's crystal in our DFT code (8 atoms): 8 s on 16 vCPUs (Intel Xeon).", "melt, quench and vibrations of the glass with PET-MAD, 6 runs (100 atoms): 2,449 to 4,213 s each on 4 vCPUs (AMD EPYC).", "r²SCAN relaxation of the glass in our DFT code, 6 runs (100 atoms): 281 to 670 s each on 16 vCPUs (Intel Xeon).", "levels of the glass in our DFT code, once with HSE06 and twice with dielectric-dependent PBE0, 6 runs (100 atoms): 306 to 444 s each on 16 vCPUs (Intel Xeon).", "melt and quench of the insulator on the channel with PET-MAD, 10 runs (275 atoms): 1,214 to 2,626 s each on 16 vCPUs (AMD EPYC).", "r²SCAN relaxation of the stack in our DFT code, 10 runs (371 atoms): 246 to 550 s each on 16 vCPUs (Intel Xeon)."]}